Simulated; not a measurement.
{"material": "amorphous Zr₇₂Ni₂₂Mo₆", "family": "amorphous metals", "design": {"base": "Zr", "second": "Ni", "second_percent": 22, "third": "Mo", "third_percent": 6, "fourth": null, "fourth_percent": 0}, "nominal_atomic_percent": {"Mo": 6.0, "Ni": 22.0, "Zr": 72.0}, "method": "One cell of this glass, which learned potentials quenched from the melt and DFT then relaxed. One cell's values scatter about the glass's. So fast a quench leaves more disorder than a real glass has, and the composition may really crystallise or unmix. VASP then calculated the cells in r²SCAN at one k-point, without spin. A cell counts as relaxed if no force is over 0.15 eV/Å. For the moduli, our DFT code relaxed the atoms of this cell further, to a tolerance of 0.01 eV/Å, in r²SCAN at one k-point, at VASP's volume and with spin treated as in VASP. Atoms moved by up to 0.50 Å, so the moduli are of a slightly different structure from the other values'. Our DFT code then relaxed the atoms again under each of six strains, at ±1%. A cell gives no moduli if an atom then moves by over 0.15 Å. One k-point is coarse for a metal, so a finer mesh could move the moduli either way. The moduli are Voigt's averages, an upper bound. Neighbours are counted within the mean of their solid-angle shells, and their means are over the atoms. The mean bond length averages each kind of bond's median. The formation energy is from the elements' crystals and molecules, whose runs had their own cutoff and k-meshes, with no correction.", "check_against_measurements": {"summary": "Against measurements on amorphous metals, this method's mean error, and its root-mean-square error in a change, were: density 3% high and 9% (31 cases); Young's modulus 9% low and 17% (58 cases, and 2 with no value). Over amorphous materials of all sorts, they were 1% high and 2% for 50 bond lengths, and 1% high and 13% for 53 coordination numbers. No formation energy or thermal conductivity was compared. Magnetisations were compared almost only for alloys rich in Fe, Co and Ni. The spins start parallel, so a dilute alloy can keep a moment here and really be no ferromagnet, as Co₄₅Y₅₅ did, with 0.12 T. Moduli for which DFT relaxed the atoms under strain, as here, weren't compared with measurements. In those that were, a learned potential proposed how the atoms shift, which relaxes them less fully, and so gives stiffer values. So this record's method is probably further below measured moduli, on average, than that comparison shows.", "properties": {"density": {"bar": "missed, with an error in a change of 9%, against a bar of 5.5% and 80% for predicting no change", "least_change_taken_as_resolved": "10%"}, "Young's modulus": {"bar": "unchecked", "least_change_taken_as_resolved": "22%"}}}, "atoms_in_the_cell": {"Mo": 6, "Ni": 22, "Zr": 72}, "density_g_per_cm3": 7.048, "youngs_modulus_gpa": 62.841, "mean_coordination": 12.34, "mean_bond_length_angstrom": 3.05, "formation_energy_ev_per_atom": -0.074, "bulk_modulus_gpa": 108.591, "shear_modulus_gpa": 22.387, "failures": [], "structure_from_the_learned_potential": {"cubic_cell_side_angstrom": 12.586, "positions_angstrom": {"Mo": [[7.555, 1.713, 10.937], [2.754, 7.907, 11.285], [10.648, 5.595, 0.873], [6.081, 5.54, 2.121], [7.422, 4.493, 5.091], [2.388, 3.171, 11.567]], "Ni": [[5.145, 8.489, 2.578], [2.538, 11.331, 2.699], [8.058, 1.742, 8.444], [11.507, 0.831, 3.7], [12.455, 9.541, 6.975], [10.114, 4.477, 5.454], [9.669, 7.773, 0.116], [3.321, 0.343, 7.872], [9.289, 1.542, 2.742], [0.116, 9.727, 12.334], [7.575, 10.581, 0.243], [5.572, 1.133, 1.526], [8.938, 8.239, 3.959], [9.502, 3.124, 9.978], [0.868, 7.241, 7.414], [8.091, 6.529, 8.902], [0.928, 1.253, 12.455], [2.104, 5.931, 0.229], [6.513, 3.649, 0.365], [6.414, 10.541, 9.006], [10.85, 8.856, 10.707], [10.081, 1.003, 11.287]], "Zr": [[11.173, 1.133, 1.017], [0.526, 4.009, 0.805], [9.152, 3.403, 0.207], [2.966, 2.147, 6.116], [3.235, 7.069, 8.606], [1.547, 4.352, 4.115], [11.009, 8.514, 2.297], [1.628, 12.119, 5.009], [4.333, 5.371, 11.631], [10.643, 1.269, 8.413], [1.197, 1.703, 2.918], [6.875, 4.126, 10.072], [4.229, 1.0, 3.747], [5.103, 8.424, 0.012], [5.889, 7.405, 9.756], [1.101, 2.427, 8.608], [10.729, 10.638, 8.719], [9.931, 5.742, 10.578], [3.592, 6.404, 2.277], [8.187, 9.133, 7.937], [11.168, 12.084, 5.845], [7.156, 9.865, 4.812], [5.421, 11.057, 1.987], [2.816, 7.047, 5.179], [7.106, 0.162, 4.159], [8.165, 8.862, 10.955], [12.374, 2.441, 5.826], [7.49, 6.133, 12.396], [12.316, 12.137, 10.968], [2.551, 10.602, 12.063], [10.363, 9.282, 5.651], [3.08, 0.495, 0.923], [5.609, 11.539, 11.568], [8.442, 11.905, 10.208], [5.708, 0.623, 9.01], [2.455, 9.634, 6.892], [0.863, 11.948, 8.042], [8.669, 4.111, 7.687], [3.879, 3.443, 9.032], [4.962, 2.156, 11.705], [3.871, 9.796, 4.29], [1.281, 5.371, 10.105], [3.802, 3.47, 1.643], [9.64, 11.342, 3.089], [7.729, 8.624, 1.822], [1.962, 4.81, 6.997], [5.323, 8.619, 6.942], [11.861, 6.418, 5.359], [9.307, 1.997, 5.37], [6.255, 2.259, 6.373], [12.405, 7.228, 12.169], [8.151, 12.101, 6.992], [7.94, 0.459, 0.793], [0.852, 9.095, 9.699], [6.15, 7.003, 4.373], [8.661, 6.737, 6.176], [2.111, 8.836, 1.619], [5.739, 5.418, 7.225], [10.974, 7.556, 8.319], [2.772, 0.513, 10.328], [4.602, 4.334, 4.488], [3.922, 10.156, 9.397], [7.002, 2.919, 2.896], [0.706, 9.195, 4.345], [11.597, 4.531, 8.0], [8.881, 5.798, 2.966], [11.083, 3.628, 3.14], [10.194, 10.643, 0.07], [0.126, 11.332, 1.915], [5.021, 11.715, 6.39], [0.346, 6.385, 2.552], [11.86, 3.016, 10.937]]}}, "structure_relaxed_by_dft": {"cubic_cell_side_angstrom": 12.573, "positions_angstrom": {"Mo": [[7.539, 1.68, 10.869], [2.745, 7.885, 11.236], [10.736, 5.414, 0.751], [6.006, 5.399, 2.129], [7.464, 4.471, 5.073], [2.415, 3.196, 11.447]], "Ni": [[5.153, 8.458, 2.546], [2.558, 11.445, 2.657], [8.027, 1.699, 8.402], [11.458, 0.842, 3.679], [12.512, 9.493, 6.966], [10.324, 4.437, 5.581], [9.68, 7.661, 0.167], [3.177, 0.255, 7.771], [9.29, 1.532, 2.723], [0.116, 9.722, 12.322], [7.582, 10.652, 0.259], [5.486, 1.158, 1.586], [8.962, 8.162, 4.002], [9.435, 3.149, 9.973], [0.933, 7.226, 7.287], [7.971, 6.476, 8.728], [0.668, 1.461, 11.991], [2.003, 5.89, 0.189], [6.425, 3.534, 0.411], [6.577, 10.495, 9.003], [10.785, 8.839, 10.674], [10.148, 1.092, 11.282]], "Zr": [[11.175, 1.159, 1.021], [0.68, 3.848, 0.935], [9.06, 3.477, 0.187], [3.019, 2.183, 6.151], [3.329, 7.084, 8.599], [1.43, 4.556, 4.338], [11.029, 8.546, 2.348], [1.64, 12.123, 4.997], [4.317, 5.358, 11.717], [10.574, 1.299, 8.397], [1.227, 1.867, 3.176], [6.827, 4.156, 10.169], [4.213, 0.891, 3.7], [5.07, 8.451, 12.557], [5.883, 7.292, 9.809], [1.13, 2.369, 8.847], [10.684, 10.601, 8.734], [9.67, 5.836, 10.511], [3.5, 6.42, 2.254], [8.282, 9.021, 7.943], [11.07, 12.044, 5.7], [7.139, 9.796, 4.755], [5.359, 11.099, 1.88], [2.939, 7.12, 5.198], [7.159, 0.126, 4.107], [8.131, 8.867, 11.004], [12.461, 2.27, 5.92], [7.398, 6.179, 12.486], [12.273, 12.065, 10.858], [2.62, 10.604, 12.163], [10.347, 9.283, 5.709], [2.693, 0.733, 0.856], [5.595, 11.546, 11.535], [8.487, 11.908, 10.265], [5.66, 0.524, 9.0], [2.526, 9.675, 6.875], [0.71, 11.88, 7.961], [8.66, 4.042, 7.72], [4.046, 3.43, 8.962], [4.881, 2.037, 11.73], [3.913, 9.802, 4.236], [1.308, 5.42, 10.014], [3.763, 3.458, 1.729], [9.569, 11.289, 2.998], [7.769, 8.7, 1.819], [2.044, 4.836, 7.107], [5.413, 8.615, 6.915], [11.79, 6.551, 5.278], [9.329, 1.998, 5.371], [6.333, 2.189, 6.32], [12.35, 7.238, 12.131], [8.116, 12.067, 6.976], [7.885, 0.547, 0.777], [0.903, 9.189, 9.716], [6.224, 6.956, 4.315], [8.744, 6.648, 6.153], [1.961, 8.849, 1.656], [5.815, 5.42, 7.176], [11.106, 7.445, 8.298], [2.765, 0.242, 10.23], [4.511, 4.389, 4.544], [4.068, 10.041, 9.42], [7.069, 2.913, 2.917], [0.716, 9.264, 4.382], [11.617, 4.431, 7.922], [8.996, 5.822, 2.933], [11.054, 3.601, 3.149], [10.217, 10.602, 0.13], [0.095, 11.341, 2.046], [5.036, 11.739, 6.348], [0.304, 6.36, 2.512], [11.711, 3.414, 10.989]]}}, "run_times": ["tight r²SCAN relaxation in our DFT code, 6 runs (100 atoms): 62 to 144 s each on 16 vCPUs (AMD EPYC).", "r²SCAN relaxations in our DFT code at a strain of each sign, 28 runs (100 atoms): 96 to 355 s each on 16 vCPUs (AMD EPYC, Intel Xeon)."]}